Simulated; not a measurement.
{"material": "amorphous Sb₂₅Ge₁₀Se₅₅Te₁₀", "nominal_atomic_percent": {"Ge": 10.0, "Sb": 25.0, "Se": 55.0, "Te": 10.0}, "how_its_cells_were_made": "A learned potential (a NEP) cooled 6 melts of about 100 atoms (starting temperature 1200 K) at 0.7 to 2.1 K/ps, under 0.3 GPa, and another, PET-MAD, annealed them. VASP, in r²SCAN+rVV10 without spin, then relaxed each glass's atoms and volume at 0 K. The melts were cooled under a load, which was chosen to bring six trial glasses near their measured densities. So fast a quench leaves more disorder than a real glass has, and the composition may really crystallise or unmix.", "cell": "Number 6 of 6. One cell's values scatter about the glass's.", "atoms_in_the_cell": {"Ge": 10, "Sb": 26, "Se": 56, "Te": 10}, "structure": {"method": "A learned potential's quench, last relaxed in r²SCAN+rVV10 by our DFT code.", "cubic_cell_side_angstrom": 14.741, "positions_angstrom": {"Ge": [[6.68, 0.72, 7.57], [10.36, 10.87, 12.32], [4.03, 8.93, 8.69], [12.6, 8.66, 4.47], [5.16, 5.91, 4.9], [8.48, 11.54, 4.36], [1.27, 12.21, 14.38], [11.19, 6.22, 7.02], [2.32, 13.87, 2.82], [8.96, 0.31, 10.71]], "Sb": [[8.6, 14.33, 2.43], [10.97, 6.55, 14.62], [13.69, 3.08, 6.87], [6.44, 9.23, 5.64], [3.21, 11.48, 6.82], [1.61, 2.59, 3.27], [8.63, 6.76, 12.02], [4.13, 2.44, 14.43], [9.7, 2.14, 14.28], [12.54, 0.81, 3.24], [14.34, 10.63, 2.61], [5.57, 12.42, 2.25], [4.2, 2.97, 6.54], [10.76, 1.68, 8.29], [12.78, 4.69, 2.95], [0.27, 14.64, 8.52], [3.4, 13.98, 12.21], [1.73, 2.84, 11.24], [5.65, 2.16, 10.92], [7.91, 6.35, 7.96], [5.47, 9.18, 14.57], [4.44, 5.88, 1.4], [13.75, 10.67, 11.66], [14.5, 10.05, 7.7], [0.42, 5.78, 13.99], [7.08, 11.51, 12.35]], "Se": [[1.99, 1.16, 13.46], [12.74, 2.97, 9.69], [3.02, 8.87, 6.54], [3.62, 12.2, 14.24], [8.86, 11.29, 10.51], [6.43, 3.07, 7.89], [0.5, 13.79, 1.25], [5.66, 0.65, 13.19], [0.62, 4.27, 4.89], [10.88, 0.3, 1.12], [0.74, 12.01, 6.27], [4.01, 4.07, 12.32], [9.09, 14.52, 13.0], [12.1, 12.43, 12.66], [6.0, 9.12, 12.05], [3.48, 1.23, 9.86], [12.26, 10.05, 6.36], [10.67, 14.09, 9.44], [7.35, 6.89, 4.82], [3.61, 7.14, 10.24], [1.23, 0.31, 4.6], [4.57, 5.83, 7.13], [8.85, 10.11, 6.18], [6.57, 12.96, 4.62], [3.8, 7.27, 3.47], [8.85, 10.86, 14.16], [3.0, 10.95, 9.44], [7.14, 5.47, 13.74], [7.23, 5.49, 10.34], [11.55, 2.83, 4.44], [10.77, 5.17, 12.44], [0.71, 13.02, 12.21], [13.46, 6.96, 0.76], [9.65, 4.45, 7.03], [10.34, 12.83, 3.81], [4.7, 0.25, 6.42], [0.81, 7.77, 12.28], [1.2, 2.29, 7.92], [6.39, 9.19, 8.39], [13.5, 5.95, 7.41], [13.18, 11.64, 9.28], [10.56, 4.51, 1.5], [0.28, 10.1, 0.12], [8.7, 0.23, 6.44], [13.01, 0.2, 6.94], [6.72, 14.39, 9.8], [0.16, 8.41, 3.94], [4.22, 0.31, 2.18], [3.51, 7.54, 14.42], [10.11, 7.76, 8.46], [11.88, 9.7, 2.46], [2.0, 4.58, 0.94], [5.12, 3.68, 4.1], [11.13, 6.78, 4.63], [14.13, 3.89, 12.83], [9.04, 2.58, 10.21]], "Te": [[7.34, 10.01, 2.58], [7.44, 2.31, 1.2], [1.86, 5.76, 9.07], [13.8, 1.01, 10.92], [11.65, 8.69, 11.93], [14.29, 6.87, 10.31], [3.09, 11.42, 3.34], [8.14, 1.66, 4.18], [14.03, 2.42, 1.45], [7.32, 7.22, 0.86]]}}, "density": {"method": "The volume that VASP's r²SCAN+rVV10 gave after the learned potential's quench.", "known_error": "It was about 4% under the measured density in 32 chalcogenide glasses and films.", "g_per_cm3": 4.97}, "thermal_conductivity": {"method": "Calculated by the harmonic theory of Allen and Feldman, in r²SCAN+rVV10 without spin, by our plane-wave PAW DFT code. That relaxed the cell's atoms again at its volume, to 0.003 eV/Å, and found its force constants by perturbation theory, at 300 eV and Γ. They were interpolated to 4×4×4 wavevectors, with the long-ranged forces of the Born charges. A mode's diffusivity sums its couplings to the others by the heat flux, and we gave that sum's delta function a Gaussian's standard deviation of 0.34 meV, which is four spacings of the lower half of the modes. The modes have Bose–Einstein statistics, and the structure is frozen at every temperature. Anharmonicity, the long free paths of sound waves, any electrons' heat and a film's interfaces are left out.", "known_error": "It usually reads low, and it failed its check on changes. For about 35 chalcogenide glasses and films at room temperature, it gave a median of about 0.75 of the measured value, and 0.6 to 1.15 for eight in ten. Most bulk selenides read about 0.7, as did Ge₂Sb₂Te₅, the best-measured film, while one laboratory's films and two Te-rich glasses mostly read high. It followed the changes among bulk Ge–Ga–Se glasses, but among like tellurides it did worse than assuming none. Other temperatures are unchecked, and many such glasses soften or crystallise below 600 K.", "at_300_k_w_per_m_k": 0.156, "along_x_y_and_z_at_300_k_w_per_m_k": [0.164, 0.132, 0.172], "by_temperature_w_per_m_k": {"100 K": 0.143, "150 K": 0.151, "200 K": 0.154, "250 K": 0.155, "300 K": 0.156, "400 K": 0.157, "500 K": 0.157, "600 K": 0.158}}, "dielectric_response": {"method": "Perturbation theory in r²SCAN+rVV10 by our DFT code, on one shifted k-point, with the ions' part from the harmonic modes at Γ. One soft mode can dominate that part in a cell.", "known_error": "These weren't checked against measurements, and defect levels in a quenched cell's gap can inflate them. In 99 chalcogenide cells the electronic constant was a median 6% above that of a method in VASP, and the static one 9%. In this cell, the program warned that the k-points may be too few for this response.", "electronic_dielectric_constant": 9.87, "static_dielectric_constant": 27.6, "mean_born_charges_e": {"Ge": 2.65, "Sb": 3.17, "Se": -1.82, "Te": -0.71}}, "notes_on_the_results": {"remarks": ["1 of the 6 melts showed Bragg peaks at first, and ended amorphous only when cooled again, faster."]}, "run_times": ["r²SCAN+rVV10 relaxation, perturbation theory with a field and Allen–Feldman sums in our DFT code (102 atoms): 3,019 s on 16 vCPUs (AMD EPYC)."]}